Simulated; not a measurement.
{"title": "Diffusion of Nb through RuAl, by Al vacancies", "series": ["Guests in RuAl, on the Al site", "Nb in intermetallic compounds, on a host atom's site"], "method": "Plane-wave PAW DFT in our DFT code, in a neutral periodic cell of the ideal crystal, of fixed size, at 0 K, with no zero-point energy or spin–orbit coupling. The learned potentials PET-MAD-S 1.6 and PET-OMat-S 1.0 proposed starting structures, and give none of the values. r²SCAN relaxed them with quicker settings: a 2×2×2 k-mesh, a smearing of 0.2 eV, coarser grids, larger cores for a host's late metals, and plane waves that fade out around 390 eV. r²SCAN's energies are single points at those structures, on a 5×5×5 mesh (interpolated from a coarser one) with that cutoff at 450 eV and a search for lower electronic and magnetic states, and are extrapolated from a smearing of 0.1 eV to none. PBEsol, RPBE and optB86b-vdW gave single points on the coarse mesh, with spin only where r²SCAN has moments and with those structures stretched to each one's own lattice, and take r²SCAN's correction for the mesh.", "search": "As the barrier was high, each potential led a search of its own. In the one that is kept, the potential found 11 forms and tried 49 paths between them. Over both, r²SCAN made 35 relaxations, screened the saddles that could matter by single points, and made 9 climbing-image elastic bands, from bent starts. No saddle's vibrations were calculated. The search allows one vacancy, within 5.4 Å of the guest, and at most one host atom on a wrong site, so it leaves out clusters of vacancies. This is diffusion through the perfect lattice, while in a real film grain boundaries are often much faster.", "definitions": "The migration barrier is the highest saddle of the lowest path found on which the guest can travel without end, over the defect's lowest form. The pair has to travel as a whole, so the vacancy must also get round the guest, or leave it and come back. A binding energy is positive where the two attract. The activation energies are the highest saddle over the lone guest on its site, with and without the cost of making the vacancy, and hold at low temperature while few guests are paired. But where a vacancy costs less than the binding energy, most guests on these sites are paired in equilibrium, so the one with equilibrium vacancies counts from the pair, and equals the migration barrier. Clusters aren't allowed for. A guest that prefers another sort of site has to pay that difference too. A removed host atom goes to a reservoir at either of two limits. Each is where the host meets that pure element (hexagonal close-packed Ru; face-centred cubic Al) or, if that comes first, where the other element's vacancies cost nothing. Each method has its own limits, which are named as in r²SCAN. These are outer bounds, which ignore antisites, the host's other compounds and any that the guest would form. A relaxation volume is by how much the defect would swell a free crystal, and directions are on the conventional cell's three axes.", "known_errors": "Against measurements, the main method's activation energies with equilibrium vacancies, taken at a pure element's chemical potential or midway between the two and not at these records' narrower limits, were 51% off on average (2.25 eV, and at worst 101% too high, for Mo in MoSi₂) for 10 cases in TiC, ZrC, NbC, NiAl, MoSi₂, TiSi₂, CoSi₂ and TiN, and 9 were too high. That misses our mark for the values. The other functionals erred alike. The cell's size and the search's limits explain a part. The rest, which wasn't tested, is probably that real samples are off stoichiometry, and diffuse by clusters of defects or along boundaries. So diffusion in a real film may be many decades faster. The barrier wasn't checked apart from the other terms. In tests, a final mesh 1.6 times as dense moved 9 barriers by 0.01 eV on average (0.4% of their size, and 0.03 eV at most), and 21 vacancies' formation energies by 0.03 eV on average (1.4% of their size, and 0.13 eV at most). Cells of twice the size moved 14 barriers by 0.09 eV on average (3.0% of their size, and 0.39 eV at most), and 12 vacancies' formation energies by 0.07 eV on average (2.3% of their size, and 0.29 eV at most). VASP in our DFT code's place moved 7 barriers by 0.01 eV on average (0.3% of their size, and 0.02 eV at most), and 4 vacancies' formation energies by 0.01 eV on average (0.3% of their size, and 0.02 eV at most). The search can miss a lower path or form. Of 53 routes that a test searched again, twice as hard and with other potentials, 4 ended with a saddle or a resting form over 0.1 eV lower, and 2 with one that much higher, by up to 23% of the barrier. Binding energies are less sure in proportion. The denser mesh moved 7 of them by 0.03 eV on average (9% of their size, and 0.06 eV at most), and the larger cells moved 10 by 0.04 eV (10%, and 0.14 eV at most).", "doubts": ["Some of these results are doubtful; see the notes after them."], "host": {"name": "RuAl", "structure": "CsCl type", "space_group": "Pm-3m (221)", "r²SCAN lattice constants, Å": [2.983, 2.983, 2.983], "r²SCAN bulk modulus, GPa": 220, "supercell": "108 sites, at least 12.66 Å from their images", "formation energy, eV per atom": {"r²SCAN": -0.71, "PBEsol": -0.63, "RPBE": -0.63, "optB86b-vdW": -0.63}, "r²SCAN mean Bader charges, e": {"Ru": -2.12, "Al": 2.12}, "r²SCAN chemical potentials, in eV from the pure elements'": {"Ru-rich": {"Ru": 0.0, "Al": -1.42}, "Al-rich": {"Ru": -1.42, "Al": 0.0}}}, "values": {"migration barrier, eV": {"r²SCAN": 3.91, "PBEsol": 3.69, "RPBE": 3.4, "optB86b-vdW": 3.53}, "vacancy's formation energy, eV": {"against pure Al": {"r²SCAN": 3.77, "PBEsol": 3.79, "RPBE": 3.54, "optB86b-vdW": 3.7}, "Ru-rich": {"r²SCAN": 2.35, "PBEsol": 2.54, "RPBE": 2.27, "optB86b-vdW": 2.45}, "Al-rich": {"r²SCAN": 3.77, "PBEsol": 3.79, "RPBE": 3.54, "optB86b-vdW": 3.7}}, "activation energy with equilibrium vacancies, eV": {"Ru-rich": {"r²SCAN": 6.25, "PBEsol": 6.28, "RPBE": 5.71, "optB86b-vdW": 6.04}, "Al-rich": {"r²SCAN": 7.68, "PBEsol": 7.53, "RPBE": 6.98, "optB86b-vdW": 7.29}}, "the lone vacancy": "It rebuilds itself, which gains 0.94 eV in r²SCAN with the quicker settings. Empty or shared site: Ru. An atom of Ru stands on a site of Al.", "binding energy of the lowest pair, eV": {"r²SCAN": 0.01, "PBEsol": -0.05, "RPBE": -0.04, "optB86b-vdW": -0.06}, "activation energy at a fixed concentration of vacancies, eV": {"r²SCAN": 3.91, "PBEsol": 3.74, "RPBE": 3.44, "optB86b-vdW": 3.59}, "the path's highest hop that moves the guest": {"in which": "the guest moves 2.87 Å", "its top over the lowest pair, eV": {"r²SCAN": 3.91, "PBEsol": 3.69, "RPBE": 3.4, "optB86b-vdW": 3.53}}, "directions": "That barrier is for travel in all three dimensions.", "agreement": "r²SCAN, PBEsol, RPBE and optB86b-vdW put the migration barrier from 3.40 to 3.91 eV, a spread of 13% of r²SCAN's value."}, "rates": {"about": "Each is log₁₀ of a rate in s⁻¹, as ν exp(−E/kT) with that functional's energy. ν is 4.4 THz, the frequency in a sine-shaped well of the limiting hop's r²SCAN height, length and mass. That leaves out the entropy and the number of equivalent hops, which can add two or more decades, and an error of 0.1 eV is 0.75 decades at 400 °C.", "one pair's passages over the highest saddle": {"100 °C": {"r²SCAN": -40.2, "PBEsol": -37.2, "RPBE": -33.3, "optB86b-vdW": -35.0}, "400 °C": {"r²SCAN": -16.6, "PBEsol": -15.0, "RPBE": -12.8, "optB86b-vdW": -13.8}, "800 °C": {"r²SCAN": -5.7, "PBEsol": -4.7, "RPBE": -3.3, "optB86b-vdW": -3.9}}}, "the lowest form, in r²SCAN": {"form": "The guest is on a site of Al, 0.05 Å from its centre. Empty or shared site: Ru (2.5 Å from the guest). An atom of Ru (3.0 Å from the guest) stands on a site of Al.", "guest's nearest atoms' distances, Å": {"Ru": [2.58, 2.61, 2.61, 2.62, 2.62, 2.63, 2.64, 2.97], "Al": [2.98, 2.98, 3.01, 3.04, 3.04]}, "guest's Bader charge, e": 1.32, "guest's Bader volume, Å³": 12.6, "guest's moment, μB": -0.01, "relaxation volume, Å³": 3.9, "atoms around the guest (x y z from it, Å)": "Ru 1.47 1.52 -1.48; Ru -1.54 -1.49 -1.48; Ru 1.47 -1.49 1.55; Ru 1.48 1.51 1.54; Ru -1.54 1.51 -1.48; Ru -1.53 1.50 1.53; Ru -1.54 -1.49 1.54; Ru 0.02 -2.97 -0.02; Al 2.98 0.02 0.04; Al -0.04 0.02 -2.98; Al -0.04 3.01 0.04; Al -3.04 0.02 0.04; Al -0.04 0.02 3.04"}, "the highest saddle, in r²SCAN": {"on a hop in which": "the guest moves 2.87 Å", "guest's nearest atoms' distances, Å": {"Ru": [2.39, 2.39, 2.39, 2.4]}, "guest's Bader charge, e": 1.29, "guest's Bader volume, Å³": 13.9, "guest's moment, μB": 0.0, "relaxation volume, Å³": 4.5, "atoms around the guest (x y z from it, Å)": "Ru 0.00 -1.69 1.69; Ru 0.00 1.71 1.67; Ru 0.00 -1.68 -1.70; Ru 0.00 1.70 -1.69; Al 1.49 -3.02 -0.01; Al -1.49 -3.02 -0.01; Al 1.48 0.02 3.04; Al -1.48 0.02 3.04; Al 1.48 0.02 -3.06; Al -1.48 0.02 -3.06; Al 1.49 3.05 -0.01; Al -1.50 3.05 -0.01; Ru 2.87 -1.40 1.43; Ru -2.87 -1.40 1.43"}, "path": {"about": "Energies here are r²SCAN's with the quicker settings, over form A, which is the lowest with the final ones. These hops can be repeated without end, and each round advances the guest by 1.72 Å along [1 1 1] on average.", "forms": {"A": {"energy, eV": 0.0, "form": "The guest is on a site of Al, 0.05 Å from its centre. Empty or shared site: Ru (2.5 Å from the guest). An atom of Ru (3.0 Å from the guest) stands on a site of Al."}, "B": {"energy, eV": 1.0, "form": "The guest is on a site of Al, 0.05 Å from its centre. Empty site: Al (2.9 Å from the guest)."}, "C": {"energy, eV": 0.85, "form": "The guest is on a site of Al, 0.03 Å from its centre. Empty site: Al (4.2 Å from the guest)."}}, "hops": [{"from": "A", "to": "B", "in which": "an atom of Ru moves 2.47 Å", "top, eV": 2.0}, {"from": "B", "to": "C", "in which": "an atom of Al moves 3.12 Å", "top, eV": 3.39}, {"from": "C", "to": "B", "in which": "an atom of Al moves 3.12 Å", "top, eV": 3.39}, {"from": "B", "to": "B", "in which": "the guest moves 2.87 Å", "top, eV": 4.03}, {"from": "B", "to": "A", "in which": "an atom of Ru moves 2.47 Å", "top, eV": 2.0}]}, "notes_on_the_results": {"doubts": ["The final run for the lone vacancy fell 0.07 eV into another electronic or magnetic state, and the atoms weren't relaxed again."]}, "run_times": ["r²SCAN relaxation of the perfect supercell, in our DFT code (108 atoms): 33 s on 16 vCPUs (AMD EPYC).", "r²SCAN single points at the full cutoff, on the fine mesh with a search for lower electronic states, and on the coarse mesh, in our DFT code, 6 runs (107 to 108 atoms): 599 to 2,159 s each on 16 vCPUs (AMD EPYC, Intel Xeon).", "single points in PBEsol, RPBE, optB86b-vdW, in our DFT code, 4 runs (107 to 108 atoms): 70 to 3,142 s each on 8 vCPUs (AMD EPYC, Intel Xeon).", "relaxations of a reference crystal or molecule in each functional, in our DFT code, 8 runs (1 to 2 atoms): 4 to 14 s each on 8 vCPUs (AMD EPYC).", "a search for forms and paths with the learned potential PET-MAD-S 1.6, which only proposes structures (107 atoms): 1,125 s on 8 vCPUs (AMD EPYC).", "a stretch of the search for the lowest path, which is many r²SCAN relaxations and elastic bands, in our DFT code, 7 runs (107 atoms): 4 to 3,973 s each on 16 vCPUs (AMD EPYC, Intel Xeon).", "a search for forms and paths with the learned potential PET-OMat-S 1.0, which only proposes structures (107 atoms): 659 s on 8 vCPUs (AMD EPYC).", "a search for single sites' forms with the learned potential PET-MAD-S 1.6, which only proposes structures, 2 runs (107 to 108 atoms): 82 to 123 s each on 4 vCPUs (Intel Xeon).", "r²SCAN relaxations of one site, in our DFT code, 2 runs (107 to 108 atoms): 65 to 117 s each on 8 vCPUs (AMD EPYC)."]}